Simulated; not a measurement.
{"formula": "BaSn5", "space_group": "P6/mmm", "property": "the elastic constants, and the bulk, shear and Young's moduli, in a hybrid", "method": {"name": "small strains in a hybrid, starting from the crystal as relaxed in HSEsol", "program": "dft", "run_in": "HSEsol", "as_run": ["The DFT code strained the relaxed crystal in HSEsol. Its stresses are corrected for a coarse k-mesh by runs of r²SCAN. r²SCAN has next to no gap there, so a second coarse mesh checks that correction."], "by_quantity": ["bulk modulus: HSEsol, Hill's mean"], "in_general": "The crystal is strained slightly along each independent direction, in the hybrid that relaxed it and its own magnetic order. Each cell's atoms are relaxed on a coarse k-mesh, and r²SCAN's change of stress on a fine one corrects for that, except in a magnetic or correlated insulator, or where a strain nearly closes r²SCAN's gap. The moduli are Hill's means at 0 K. The DFT code relaxes the crystal and each strained cell's atoms, and gives the stresses. Our own scripts combine them and fit the constants.", "caveats": ["Those differ slightly, which adds to the error of any difference between the runs, and can by itself fail a check."]}, "values": {"bulk_modulus_in_GPa": 45, "shear_modulus_in_GPa": 20, "Young's_modulus_in_GPa": 53}, "structure": {"cell": {"a": 5.282, "c": 7.127}, "sites": [["Ba", "1a", 0, 0, 0], ["Sn", "1b", 0, 0, 0.5], ["Sn", "4h", "1/3", "2/3", 0.2913]], "relaxed_in": "HSEsol", "starting_structure": "a calculated one from the Materials Project"}, "notes_on_the_results": {"notes": ["The DFT code strained the relaxed crystal in HSEsol. Its stresses are corrected for a coarse k-mesh by runs of r²SCAN. r²SCAN has next to no gap there, so a second coarse mesh checks that correction.", "Elastic constants in GPa (atoms relaxed under strains of about 2%, x along a and y in the plane of a and b): C₁₁ = 83.0, C₁₂ = 57.4, C₁₃ = 17.3, C₃₃ = 67.1, C₄₄ = 25.3.", "A polycrystal, by Hill's mean: bulk modulus 44.6 GPa, shear modulus 20.4 GPa, Young's modulus 53.2 GPa, Poisson's ratio 0.30.", "With 180 k-points on the coarse mesh in place of 100, the bulk and shear moduli are 44.7 and 19.4 GPa, and single strains' stiffnesses move by up to 12%.", "Held at HSEsol's lattice and not its own, and with its atoms relaxed, r²SCAN gives a bulk modulus of 50.7 GPa and a shear modulus of 19.3 GPa."], "on_the_method": {"caveats": ["With 180 k-points on the coarse mesh in place of 100, the bulk and shear moduli are 44.7 and 19.4 GPa, and single strains' stiffnesses move by up to 12%."]}}, "run_times": {"this_calculation": ["r²SCAN relaxation in a fixed cell for the elastic constants, 5 runs (6 atoms, 1,690 k-points): from 16 s (3 steps) to 1.9 min (7 steps) on 16 vCPUs (AMD EPYC), summing to 4.1 min.", "HSEsol relaxation in a fixed cell for the elastic constants, 4 runs (6 atoms, 100 k-points): from 44 s (3 steps) to 3.9 min (5 steps) on 16 vCPUs (AMD EPYC), summing to 7.9 min.", "r²SCAN single point for the elastic constants, 8 runs (6 atoms): from 6 s (100 k-points) to 11 s (180 k-points) on 4 vCPUs (Intel Xeon), summing to 68 s.", "r²SCAN single point for the elastic constants, 2 runs (6 atoms, 1,690 k-points): 24 to 26 s each on 4 vCPUs (Intel Xeon).", "r²SCAN single point for the elastic constants, 2 runs (6 atoms, 1,690 k-points): 13 s each on 16 vCPUs (AMD EPYC).", "HSEsol single point for the elastic constants, 4 runs (6 atoms, 180 k-points): 28 s to 2.9 min each on 16 vCPUs, summing to 7.3 min.", "Together these used 5.4 vCPU-hours."]}}